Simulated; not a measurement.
{"series": "Capture at the levels of Al_Si–Li_i in α-quartz SiO₂", "what_changes": "the charge", "about": "These values are gathered from the members' own records, and the series may have further members that aren't given here. A pair of members is compared in the methods that have both. The methods disagree on it if two put it in opposite orders, each by more than any stated margin, and it's otherwise too close to tell if one is within that margin. Signs are counted likewise. A percentage is null where the mean size is within the margin. Agreement between methods doesn't show that they're right.", "quantities": [{"quantity": "the level above the valence band, in eV", "methods_and_checks": ["DFT, in supercells of 120 to 224 sites, with the screened hybrid HSE06, r²SCAN with 1/ε∞ of exact exchange (DD-r²SCAN), the middle-range hybrid HISS and plain r²SCAN. Each has its own band edges and its own curves, along the line between the two charges' minima. A small v is a vacancy. HSE06's levels passed their lab check, missing 55 measured ones, mostly in Si, Ge and GaN, by 0.13 eV on average (10% of the gap), while HISS's and r²SCAN's failed it. HSE06's differences within a host missed by 0.14 eV, nearly their own mean size, its only three in oxides were about 0.4 eV too shallow, and no gate oxide or silicon nitride was checked."], "members": [{"member": "(+1/0)", "note": "Its own record has further notes. It's outside the gap in r²SCAN.", "HSE06": 0.29, "DD-r²SCAN": 1.98, "HISS": 0.86, "r²SCAN": -0.12}, {"member": "(-1/-2)", "note": "-1 is never the stable charge. Its own record has further notes.", "HSE06": 7.06, "r²SCAN": 6.24}], "agreement": {"margin": 0.03, "all methods": {"on_each_member's_sign": {"agree": 1, "disagree": 1}, "on_each_pair's_order": {"agree": 1, "disagree": 0}}, "r²SCAN against HSE06": {"on_each_member's_sign": {"agree": 1, "disagree": 1}, "on_each_pair's_order": {"agree": 1, "disagree": 0}, "mean_difference": -0.615, "mean_absolute_difference_as_percent_of_the_mean_size": 16.7, "mean_absolute_difference_in_changes_between_members_as_percent_of_their_mean_size": 6.1}}}, {"quantity": "the mean of the two charges' relaxation energies, in eV", "methods_and_checks": ["DFT, in supercells of 120 to 224 sites, with the screened hybrid HSE06, r²SCAN with 1/ε∞ of exact exchange (DD-r²SCAN), the middle-range hybrid HISS and plain r²SCAN. Each has its own band edges and its own curves, along the line between the two charges' minima. A small v is a vacancy. These missed their lab check: 20 in HSE06, mostly in GaN, were too large by 0.17 eV on average (53% of their mean), as an offset and not a factor, though changes within a host were good to 28%."], "members": [{"member": "(+1/0)", "note": "Its own record has further notes. HSE06's, HISS's and r²SCAN's rest on an extended curve.", "HSE06": 1.2, "DD-r²SCAN": 1.65, "HISS": 1.56, "r²SCAN": 0.48}, {"member": "(-1/-2)", "note": "-1 is never the stable charge. Its own record has further notes. r²SCAN's rests on an extended curve.", "HSE06": 2.08, "r²SCAN": 2.01}], "agreement": {"margin": 0.03, "all methods": {"on_each_member's_sign": {"agree": 2, "disagree": 0}, "on_each_pair's_order": {"agree": 1, "disagree": 0}}, "r²SCAN against HSE06": {"on_each_member's_sign": {"agree": 2, "disagree": 0}, "on_each_pair's_order": {"agree": 1, "disagree": 0}, "mean_difference": -0.395, "mean_absolute_difference_as_percent_of_the_mean_size": 24.1, "mean_absolute_difference_in_changes_between_members_as_percent_of_their_mean_size": 73.9}}}]}